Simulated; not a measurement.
{"formula": "AgCuZnSnTe4", "space_group": "I-4", "property": "band gap", "method": {"name": "HSE06, without phonons or spin–orbit coupling, but for the values that name the coupling", "program": "dft", "known_error": "In our tests on 80 compounds of Cu or Ag, HSE06 missed the measured gap by 0.35 eV on average, and was usually too narrow."}, "notes": ["The change that spin–orbit coupling makes to the gap is from HSE06 made self-consistent with it.", "The remaining notes are on the crystal's structure and ground state.", "r²SCAN+rVV10 puts Cu's and Ag's filled d levels too high, so such a compound's gap is typically 0.6 to 1.1 eV too narrow, and can close."], "caution": "Some of these results are doubtful; see the notes after them.", "structure": {"cell": {"a": 6.197, "c": 12.427}, "sites": [["Ag", "2a", 0, 0, 0], ["Cu", "2b", 0, 0, 0.5], ["Zn", "2c", 0, 0.5, 0.25], ["Sn", "2d", 0, 0.5, 0.75], ["Te", "8g", 0.2263, 0.2468, 0.3807]], "relaxed_in": "r²SCAN+rVV10", "starting_structure": "a calculated one from the Open Quantum Materials Database"}, "values": {"band_gap_eV": 0.44, "gap_type": "direct", "valence_top_at": "Γ", "conduction_bottom_at": "Γ", "least_direct_gap_eV": 0.44, "band_gap_with_spin_orbit_eV": 0.2, "least_direct_gap_with_spin_orbit_eV": 0.2}, "ground_state": {"method": "r²SCAN+rVV10", "program": "dft", "energy_above_hull_meV_per_atom": 26, "band_gap_eV": 0.0, "band_gap_with_spin_orbit_eV": 0.0, "magnetic_order": "none"}, "notes_on_the_results": {"notes": ["In so narrow a gap the coupling may have inverted the bands, which this calculation doesn't check."]}, "run_times": {"this_property": ["HSE06 single point with band energies, 6 runs (8 atoms): from 49 s (32 k-points, bands at 3 k-points) to 98 s (75 k-points, bands at 3 k-points) on 16 vCPUs, summing to 7.6 min.", "HSE06 single point, 3 runs (8 atoms): from 28 s (32 k-points) to 57 s (75 k-points) on 16 vCPUs (AMD EPYC), summing to 2.0 min.", "HSE06+SOC single point (8 atoms, 4×4×4 k-mesh): 12 min on 16 vCPUs (Intel Xeon).", "HSE06+SOC single point with band energies, 2 runs (8 atoms, 4×4×4 k-mesh, bands at 3 k-points): 4.8 to 5.0 min each on 32 vCPUs (AMD EPYC).", "Together these used 11 vCPU-hours."]}}